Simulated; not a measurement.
{"formula": "MgCo6Ga6", "space_group": "Immm", "property": "magnetocrystalline anisotropy and orbital moments", "method": {"name": "r²SCAN with spin–orbit coupling, in the projected form, by second variation, summed by tetrahedra, without the spins' canting", "program": "dft", "known_error": "On 20 ferromagnetic metals in our tests, given their measured structures and orders, it had the measured easy direction for 16 and the anisotropy constant within a factor of two for 10, but another order can reverse its sign. r²SCAN has no unique form for spins that can tilt. On 60 random magnets with small cells, in the DFT code but with smearing, older PAW data and coarser k-meshes, the spin–orbit part in its multicollinear form, which we trust less, differed from the projected form's by a median of 21%, and had the other sign for 6."}, "notes": ["The anisotropy field is 2K/M, the magnetic hardness is √(K/μ₀M²), and the bound on the energy product is for a coercivity as large as that field.", "The anisotropy is for 0 K, and includes the dipolar energy. We haven't tested the orbital moments against measurements.", "An element's sites are numbered as they come in the structure.", "The remaining notes are on the crystal's structure and ground state.", "r²SCAN puts the magnetic metals Cr, Fe and Co too low in energy beside many of their compounds, so one that has been made can seem unstable, most of all where that element is among its competing phases.", "r²SCAN can give a metal moments that are too large, or that the real one lacks, and can choose the wrong order."], "structure": {"cell": {"a": 4.925, "b": 8.3, "c": 8.504}, "sites": [["Mg", "2a", 0, 0, 0], ["Co", "4h", 0, 0.2587, 0.5], ["Co", "8k", 0.25, 0.25, 0.25], ["Ga", "4g", 0, 0.3406, 0], ["Ga", "4i", 0, 0, 0.3425], ["Ga", "4j", 0.5, 0, 0.1802]], "relaxed_in": "r²SCAN", "starting_structure": "a calculated one from the Alexandria database"}, "values": {"anisotropy_constant_MJ_per_m3": 0.97, "anisotropy_energy_meV_per_magnetic_atom": 0.18, "easy_axis": "b", "hard_axis": "a", "direction_is_clear_of_the_k_point_error": true, "anisotropy_field_T": 4.0, "magnetic_hardness_parameter": 1.82, "bound_on_the_energy_product_kJ_per_m3": 74, "spin_magnetisation_T": 0.61, "orbital_moments_μB": {"spins along b": {"Co1": 0.08, "Co2": 0.08, "Ga1": -0.003, "Ga2": -0.001, "Ga3": -0.001}, "spins along c": {"Co1": 0.066, "Co2": 0.066, "Ga1": 0.001, "Ga2": -0.003, "Ga3": -0.003}}}, "ground_state": {"method": "r²SCAN", "program": "dft", "energy_above_hull_meV_per_atom": 29, "magnetic_order": "ferromagnetic"}, "notes_on_the_results": {"notes": ["Spin–orbit coupling is added to the collinear state by second variation. In r²SCAN the spin moments within atomic spheres are Co1 1.66, Co2 1.63, Ga1 −0.06, Ga3 −0.03 μB.", "The easiest direction is b. Spins along c cost 0.176 meV per magnetic atom more, and along a, the hardest, 0.208. The barrier between the first two is K = 0.97 MJ/m³, to within about 0.10 from the k-points and how they are summed.", "In meV per magnetic atom, the energy along c less that along b is made of +0.204 from spin–orbit coupling in second variation with smearing, −0.006 from removing the smearing and −0.023 from the dipolar fields between the atoms (without a sample's shape). Half the change in each element's spin–orbit energy is Mg +0.000, Co +0.201, Ga +0.001. That splits what two elements cause together equally between them, and would add up to the first part if second order were exact.", "Orbital moments are means over a site's atoms, projected on orthogonalised (Löwdin) atomic orbitals, in second variation, and positive where parallel to the atom's spin.", "The dipolar part is summed over the spin density of the run without spin–orbit coupling. It leaves out each atom's field on itself, taking an atom to be all the points that lie nearest to it. With touching spheres as the atoms, it would be −0.022 meV per magnetic atom, in place of −0.023.", "In its projected form, r²SCAN sees the spin density only along the direction that is being tested, so a tilt of the spins away from that direction has no exchange field. Symmetry lets the spins cant when they lie along some of these directions. The projected form leaves out the energy of that canting, which can exceed the whole anisotropy, and reverse its sign.", "The finest k-mesh has 9,720 points. The directions' energies are summed on it by tetrahedra, which have no smearing but converge more slowly with the k-mesh. The density, the spin and orbital moments and the elements' shares have a Gaussian smearing of 0.1 eV. The PAW data and the cutoff, of 561 eV, are the defaults of the DFT code."]}, "run_times": {"this_property": ["r²SCAN single point (13 atoms, 360 k-points, spin-polarised): 66 s on 8 vCPUs (Intel Xeon).", "NumPy and SciPy, dipolar sum over the spin density: 9 s on 8 vCPUs (Intel Xeon).", "r²SCAN single point with force-theorem magnetic anisotropy, continued from the converged state, 2 runs (13 atoms, 360 k-points, spin-polarised): 10 min (2,880-point k-mesh for the non-self-consistent bands) and 23 min (9,720-point k-mesh for the non-self-consistent bands) on 8 vCPUs (Intel Xeon).", "Together these used 4.6 vCPU-hours."]}}